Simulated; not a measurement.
{"material": "amorphous Si₃N₄ on InAs", "family": "amorphous insulators on silicon, germanium and other cubic channels", "design": {"channel": "InAs", "host": "Si", "guest": null, "share": 0.1, "nitrogen": 1}, "what": "band alignment of amorphous Si₃N₄ and InAs(001), as the mean of 10 stacks", "method": "A stack is periodic, with two abrupt interfaces on InAs(001), and has no native oxide, interlayer, hydrogen or fixed charge. Both of the channel's faces end in In. The insulator has just enough extra anions to take the electrons of the faces' cut bonds. The insulator was melted and quenched between the faces by the learned potential PET-MAD, with every mass set to 25 u, under restraints that keep the channel whole, its back bonds free of anions, the anions apart and the film unpolarised. Then r²SCAN relaxed it for up to about eight steps at one k-point, with the channel's inner planes held, and lined up the two sides by the potentials at their atoms. The insulator's edges are medians over 4 cells of the glass alone, which PET-MAD quenched and r²SCAN relaxed. They are from PBE0 with 1/ε∞ of exact exchange, in one snapshot of PET-MAD's zero-point and 300 K vibrations. The channel's edges are HSE06's at r²SCAN's lattice, with the valence edge raised as spin–orbit coupling raises r²SCAN's. The code is our DFT code, but for the channel's lattice and spin–orbit shift and the glass's ε∞, which are VASP's. The optical permittivity is from r²SCAN in VASP.", "check_against_measurements": {"summary": "This method failed its check, against internal photoemission from one group on 12 channels and photoemission from seven groups on silicon. Between channels, a change in the insulator's conduction edge over the channel's valence edge was 0.68 eV off (root mean square), where 0.5 was allowed and predicting no change gives 0.70. A change of insulator was 0.69 eV off for electrons, against 0.64, and 0.87 for holes, against 0.92. Without silica, both were about twice as far off as predicting no change. Against internal photoemission, the conduction edges of insulators other than silica lay 0.5 eV too low on silicon, on average, and 0.5 eV too high on germanium. Barriers for holes were 0.7 eV too high on average, and Al₂O₃'s and HfO₂'s on silicon 0.9 to 2.3 eV too high. Nine of the alloy channels weren't compared, SiGe among them. The channel's gap, which the barrier for electrons subtracts, is unchecked, as are the density, the permittivity and the bonds.", "properties": {}}, "caveats": ["The potential feels no long-range field, and it sets where the ions near the interface end up, and so the interface's dipole. Melting eight pairs again in r²SCAN moved their mean barriers by up to 0.7 eV, and the standard errors leave that out.", "A stack has a gap if r²SCAN gives it over 0.3 eV at its one k-point. The others are averaged in, and the mean is unsound if they are the majority.", "By our own rule, a cell is partly crystallised if its cations' strongest Bragg peak is over half a perfect crystal's. Glassy ones have 0.15 to 0.4 of it, and some lie between.", "The hybrid's gaps of these glasses can miss those of real films by about 2 eV either way. Silica's is 9.9 eV against a measured 8.9 (Afanas'ev and Stesmans, 2000)."], "percent_of_stacks_with_a_gap": 50.0, "channel_gap_ev": 0.236, "values": {"electron_barrier_ev": 3.179, "hole_barrier_ev": 1.24, "insulator_gap_ev": 4.655, "density_g_cm3": 2.773, "optical_permittivity": 3.871}, "standard_errors_of_sampling": {"electron_barrier_ev": 0.163, "hole_barrier_ev": 0.126, "insulator_gap_ev": 0.161, "density_g_cm3": 0.028, "optical_permittivity": 0.023}, "standard_deviation_between_stacks_ev": 0.295, "with_the_glass_edges_from": {"r2scan": {"electron_barrier_ev": 2.678, "hole_barrier_ev": 0.252}, "hse06": {"electron_barrier_ev": 2.919, "hole_barrier_ev": 0.892}, "dielectric_dependent_pbe0_at_rest": {"electron_barrier_ev": 3.305, "hole_barrier_ev": 1.337}}, "partly_crystallised_but_counted_with_the_rest": {"stacks": "0 of 10", "cells_of_the_glass": "0 of 4"}, "definitions": "The barrier for holes is the channel's valence edge less the insulator's, and that for electrons is the insulator's conduction edge less the channel's. By our own rule, the glass's valence edge passes over one filled level for every 20 anions, which in oxides usually puts it 0.2 to 0.7 eV under the highest, and with nitrogen can put it further. Its conduction edge passes over up to as many empty levels that are spread over fewer than ten atoms.", "run_times": ["r²SCAN and HSE06 on the channel's crystal in our DFT code (8 atoms): 52 s on 16 vCPUs (AMD EPYC).", "melt, quench and vibrations of the glass with PET-MAD, 6 runs (133 atoms): 1,193 to 2,616 s each on 4 vCPUs (AMD EPYC, Intel Xeon).", "r²SCAN relaxation of the glass in our DFT code, 4 runs (133 atoms): 79 to 290 s each on 16 vCPUs (AMD EPYC, Intel Xeon).", "levels of the glass in our DFT code, once with HSE06 and twice with dielectric-dependent PBE0, 4 runs (133 atoms): 159 to 554 s each on 16 vCPUs (AMD EPYC).", "r²SCAN relaxation of the glass in our DFT code, with no result, 2 runs: 426 to 489 s each on 16 vCPUs (AMD EPYC, Intel Xeon).", "melt and quench of the insulator on the channel with PET-MAD, 10 runs (299 atoms): 813 to 1,585 s each on 16 vCPUs (Intel Xeon).", "r²SCAN relaxation of the stack in our DFT code, 10 runs (299 atoms): 333 to 717 s each on 16 vCPUs (AMD EPYC, Intel Xeon)."]}